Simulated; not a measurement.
{"formula": "SrIrPdGaSn", "space_group": "P4/nmm", "property": "Mössbauer parameters", "of": {"nucleus": "119Sn"}, "method": {"name": "r²SCAN", "program": "dft", "known_error": "In our tests its isomer shifts missed 27 measured ones by 0.12 mm/s on average, and its splittings were typically a quarter off, and too large for tin(II)."}, "notes": ["The parameters are for atoms at rest. Velocities are for the γ ray of 23.87 keV. The splitting has the sign of eQVzz, for the excited level's tabulated quadrupole moment Q of −132 mb (Stone, IAEA, INDC(NDS)-0833, 2021).", "The isomer shift is against CaSnO₃ or SnO₂, from the density at the nucleus by a straight line that is fitted to the measured shifts of 27 sites. How well it ranks similar crystals hasn't been tested.", "Spin–orbit coupling is left out, which can move the gradients at and beside Ir and Sn. In our tests it moved some heavy elements' by next to nothing, and Bi's in Bi₂Se₃ by over half."], "structure": {"origin_choice": 2, "cell": {"a": 4.565, "c": 10.191}, "sites": [["Sr", "2c", 0.25, 0.25, 0.2585], ["Ir", "2c", 0.25, 0.25, 0.6055], ["Pd", "2a", 0.75, 0.25, 0], ["Ga", "2b", 0.75, 0.25, 0.5], ["Sn", "2c", 0.25, 0.25, 0.8634]], "relaxed_in": "r²SCAN", "starting_structure": "a calculated one from the Open Quantum Materials Database"}, "values": {"sites": {"Sn": {"isomer_shift_mm_per_s": 1.75, "quadrupole_splitting_mm_per_s": 0.4, "Vzz_1e21_V_per_m2": -4.78, "asymmetry": 0, "Vzz_axis": "along c (towards a neighbouring Ir)"}}}, "ground_state": {"method": "r²SCAN", "program": "dft", "energy_above_hull_meV_per_atom": 47, "magnetic_order": "none"}, "notes_on_the_results": {"notes": ["By Löwdin's projections, Sn's valence shell holds 1.33 s and 2.77 p electrons, of which the p orbital along the axis of Vzz holds 0.91 electrons, and the two across it 0.93 each on average. These counts move charge from anions to cations, so they compare only between sites with like neighbours, and to about 0.03 electron. In our tests an imbalance of under 0.2 electron followed the gradient poorly. In a few test crystals an s electron was worth about +3.6 mm/s of shift, and a p electron −0.4."]}, "run_times": {"this_property": ["r²SCAN single point with electric field gradients, 2 runs (10 atoms): 14 s (968 k-points) and 26 s (1,960 k-points) on 16 vCPUs (AMD EPYC).", "r²SCAN single point (10 atoms, 432 k-points): 42 s on 4 vCPUs (AMD EPYC).", "Together these used 13 vCPU-minutes."]}}